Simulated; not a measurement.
{"property": "capture of carriers at a defect's level", "host": "wurtzite AlN", "formula": "AlN", "space_group": "P6_3mc", "defect": "Si on a site of N", "symbol": "Si_N", "level": "(+3/+2)", "series": ["Capture at the levels of Si_N in wurtzite AlN", "Capture at the (+3/+2) level of Si_N in wurtzite AlN, alone and with a neighbouring defect", "Capture at the (+3/+2) level of defects on a site of N in wurtzite AlN", "Capture at the (+3/+2) level of Si on an anion's site, in several hosts"], "method": "Every value is calculated by DFT, and not measured, in our plane-wave PAW DFT code. Each is under its method's name: the screened hybrid HSE06; DD-r²SCAN, which is r²SCAN with a share of 1/ε∞ = 0.236 of unscreened exact exchange; the middle-range hybrid HISS; or plain r²SCAN, whose gap is too narrow. The cell has 160 sites, on r²SCAN's lattice, with one mean-value k-point and smooth cutoffs centred on 480 eV (HSE06 and HISS) and 510 eV (DD-r²SCAN and r²SCAN). Each charge's start came from a search of many sites, shapes and spins in r²SCAN and HSE06. HSE06 relaxed those starts. To find two states that a downhill path joins, one charge's structure is then given the other charge and relaxed. Each method relaxed both states at those spins, and followed each along the line through the minima, with closed shells kept unpolarised. Lower electronic states were searched for at both minima's structures, and not at the other points. The points take a looser SCF tolerance than the default, which moved a test's energy by under 0.2 meV. Where the carrier leaves its orbital on the defect, the difference of the two curves is extended as a straight line. Levels have Kumagai and Oba's correction (Phys. Rev. B 89, 195205), and count from that method's own band edges. The ions beyond the cell are added, as a second vibration that a point charge displaces, to the relaxation energies, Huang–Rhys factors, light, barriers and cross-sections. Cross-sections follow Alkauskas, Yan and Van de Walle (Phys. Rev. B 90, 075202), on each method's anharmonic curves. All take HSE06's electron–phonon coupling with the bands within 26 meV of the edge, uncorrected for the cell's charge, and a point charge's Sommerfeld factor at HSE06's harmonic mean mass. That analysis is by our own code. There is no spin–orbit coupling, dispersion term, vibrational entropy or narrowing of the gap by vibrations.", "lab_check": {"result": "This kind missed most of the marks that were set before it was compared with measurements. Only its levels passed. The figures are HSE06's, mostly for Si, Ge and GaN, and no gate oxide or silicon nitride was checked.", "levels": "Passed in HSE06 and DD-r²SCAN, and missed in the other two. 55 of 57 were found, and missed by 0.13 eV on average (10% of the gap), and by up to 0.67. DD-r²SCAN's missed by 0.13, HISS's by 0.18 and r²SCAN's by 0.28. Differences within a host missed by 0.14 eV, which is 90% of their mean size, though those over 0.2 eV had the right sign in 93% of pairs. The only three in oxides (Ga₂O₃ and ZnO) were all about 0.4 eV too shallow (34 to 71% of their depth). HSE06's gaps of GaN and AlN are 8% too narrow, and the other hybrids' 5 to 16% too wide. Oxides' gaps may be further off.", "relaxation_energies": "Missed. 20 were too large by 0.17 eV on average (53% of the measured mean), as an offset and not a factor, and the other hybrids' were larger still. In GaN about 0.07 eV of that comes from how the measured ones are defined. Changes within a host were good to 28%, and those over 0.1 eV had the right sign in 96% of pairs. Ten phonon energies were 37% too low, largely as they leave out the ions beyond the cell.", "light": "Missed. All 16 energies were too low, by 0.45 eV on average (17%; DD-r²SCAN's missed by 12% and HISS's by 11%) and by up to 1.3 in ZnO, though changes over 0.2 eV within a host all had the right sign. Ten widths in GaN were within 11% on average, but their order was unreliable.", "cross_sections": "Missed badly. 30 of 44 got a value. The 16 that release under three times their relaxation energy were off by a median factor of 10, and by up to 10⁵. The other 14 were off by a median factor of about 6,000, and by up to 10¹⁰ or more, nearly all too low, as were all 7 at attractive centres.", "barriers": "Missed. The cross-sections' own had a value for only 11, which missed by 0.02 eV on average, or as much as their size. Of the 16 classical barriers on the curves, 8 were under 0.1 eV, and the rest were 0.12 to 2.3 eV. So a high barrier or a small cross-section here doesn't show that the real capture is slow."}, "known_error": "A random sample, of 69 levels of 25 defects, was repeated in HSE06 in a cell about twice as large, at one k-point. In gaps over 2 eV the levels moved by 0.3% of the gap on average, the relaxation energies by 1.5% of their mean and the barriers by 5% of theirs. In narrower gaps those were 1.3%, 7% and 27%, the last mostly in a few cases. Cross-sections typically moved under twofold, but at worst by over 10⁵ (in Ge). By the later, fuller set of those repeats, about one in nine distances between the minima, and one in seven Huang–Rhys factors, moved by 10% or more. Searching 26 crossings in all coordinates changed their barriers by about 20% of their mean, and lowered 5 by over 0.1 eV. In a small cell, VASP's HSE06 repeated 172 sums of the two relaxation energies to 0.3% of their mean in the wider gaps, and to 0.5% in the narrower. In one more it ended in another electronic state, and was 55% higher. A barrier that rests on an extended curve is rough. Searching 47 defects again, with three times the random moves, found a state that was over 0.1 eV lower at 5 of their 154 stable charges (3%), all in oxides.", "definitions": "Q is the mass-weighted distance along the straight line from the higher charge's minimum (x = 0) to the lower's (x = 1). A charge's relaxation energy is its energy at the other's structure above its own minimum. Its phonon energy is from the cell's curvature along Q about that minimum, and its Huang–Rhys factor counts the phonons in its relaxation. A barrier on the curves is the least classical energy at which the two states meet, with the carrier at its band's edge. Tunnelling or a crossing off the line can make a real activation energy far lower, and a repulsive centre's field adds to it. Marcus's is (released − λ)²/4λ, for the mean relaxation energy λ, where the two are within twofold. A capture is inverted if it releases more than the final charge's relaxation energy. Light's energies are vertical ones, between the level and that band's edge. They're given where they lie in the gap and both charges keep the carrier on the defect, and don't show that it glows. A width is at half height, for a Gaussian. It takes one vibration along the line for all those in the cell, and so is narrower than they would give wherever soft and stiff ones both take part. A cross-section is for direct capture by many phonons alone, into one final structure, and is the coefficient over √(3kT/m), with the density-of-states mass. It leaves out capture through excited or hydrogen-like states, other vibrations, Auger capture and light, so a real one can be far larger. The carrier is taken to be in its band, though many oxides trap holes by themselves. A host's atom between the sites, with an empty site beside it, has sometimes just swung aside by about 1 Å, with its bonds whole. A small v is a vacancy.", "notes_with_values_in_HSE06_unless_they_name_another_method": ["Some of these results are doubtful; see the notes after them."], "band_gap_eV": {"HSE06": 5.59, "DD-r²SCAN": 6.65, "HISS": 6.62, "r²SCAN": 4.91}, "level_above_valence_band_eV": {"HSE06": 1.42, "DD-r²SCAN": 1.87, "HISS": 1.9, "r²SCAN": 0.76}, "distance_between_the_minima_u½Å": {"HSE06": 5.67, "DD-r²SCAN": 5.69, "HISS": 5.77, "r²SCAN": 5.58}, "longest_move_of_an_atom_Å": {"HSE06": 0.69, "DD-r²SCAN": 0.69, "HISS": 0.71, "r²SCAN": 0.68}, "part_of_each_relaxation_energy_from_ions_beyond_the_cell_eV": 0.2, "states": [{"charge": 3, "net_spin_μB": 2, "structure_in_HSE06": "One Al lies between the sites, with 4 N at 1.85 to 1.94 Å, 1 Si at 2.43 Å and 2 Al at 2.52 Å. One Si lies 0.70 Å from a 4-fold site of N, with 1 N at 1.82 Å and 4 Al at 2.34 to 2.52 Å. A 4-fold site of Al is empty, 1.05 Å from the Al and 1.40 Å from the Si. Those two atoms are 2.43 Å apart. Of the host's other atoms, these have drawn together: Al–N from 3.08 to 2.16 Å. Of the host's other atoms, these have drawn apart: Al–N from 1.90 to 3.13 Å.", "relaxation_energy_eV": {"HSE06": 1.53, "DD-r²SCAN": 1.64, "HISS": 1.81, "r²SCAN": 1.27}, "phonon_energy_meV": {"HSE06": 53, "DD-r²SCAN": 55, "HISS": 57, "r²SCAN": 51}, "Huang_Rhys_factor": {"HSE06": 27.0, "DD-r²SCAN": 28.0, "HISS": 30.0, "r²SCAN": 23.0}}, {"charge": 2, "net_spin_μB": 3, "structure_in_HSE06": "One Si lies 0.31 Å from a 4-fold site of N, with 4 Al at 2.39 to 2.42 Å and 3 N at 2.94 Å. Of the host's other atoms, these have drawn together: N–Al from 3.08 to 2.11 Å.", "relaxation_energy_eV": {"HSE06": 2.29, "DD-r²SCAN": 2.35, "HISS": 2.44, "r²SCAN": 2.28}, "phonon_energy_meV": {"HSE06": 54, "DD-r²SCAN": 55, "HISS": 56, "r²SCAN": 54}, "Huang_Rhys_factor": {"HSE06": 40.0, "DD-r²SCAN": 41.0, "HISS": 42.0, "r²SCAN": 40.0}}], "electron_capture": {"reaction": "Si_N(+3) + e⁻ → Si_N(+2)", "centre": "attractive", "energy_released_eV": {"HSE06": 4.17, "DD-r²SCAN": 4.77, "HISS": 4.72, "r²SCAN": 4.14}, "barrier_on_the_curves_eV": {"HSE06": "over 2.5", "DD-r²SCAN": "over 2.5", "HISS": "over 2.5", "r²SCAN": "over 2.5"}, "Marcus's_barrier_eV": {"HSE06": 0.67, "DD-r²SCAN": 0.97, "HISS": 0.79, "r²SCAN": 0.79}, "emitted_light_eV": {"HSE06": 1.88, "DD-r²SCAN": 2.43, "HISS": 2.28, "r²SCAN": 1.87}, "its_width_at_0_K_eV": {"HSE06": 0.43, "DD-r²SCAN": 0.44, "HISS": 0.44, "r²SCAN": 0.43}, "absorbed_light_that_frees_the_carrier_eV": {"DD-r²SCAN": 6.41, "HISS": 6.53}, "doubts_on_the_cross_section": "With the coupling at Si_N(+3) instead, HSE06 gives 1.9e-24 cm². An attractive centre often captures much faster through its hydrogen-like states.", "direct_multiphonon_cross_section_at_300_K_cm²": {"HSE06": 2.4e-23, "DD-r²SCAN": "under 1e-24", "HISS": "under 1e-24", "r²SCAN": 3.5e-23}, "in_HSE06": {"coupling_eV_per_u½Å": 0.021, "coupling_taken_at": "Si_N(+2)", "Sommerfeld_factor_at_300_K": 33.0, "coefficient_at_300_K_cm³_per_s": 5e-16, "cross_section_cm²": {"150 K": 2.8e-23, "450 K": 4.2e-23}, "its_activation_energy_near_300_K_eV": 0.02}}, "hole_capture": {"reaction": "Si_N(+2) + h⁺ → Si_N(+3)", "centre": "repulsive", "energy_released_eV": {"HSE06": 1.42, "DD-r²SCAN": 1.87, "HISS": 1.9, "r²SCAN": 0.76}, "barrier_on_the_curves_eV": {"HSE06": 0.01, "DD-r²SCAN": 0.05, "HISS": 0.01}, "Marcus's_barrier_eV": {"HSE06": 0.03, "DD-r²SCAN": 0.0, "HISS": 0.01, "r²SCAN": 0.14}, "emitted_light_eV": {"DD-r²SCAN": 0.24, "HISS": 0.09}, "absorbed_light_that_frees_the_carrier_eV": {"HSE06": 3.71, "DD-r²SCAN": 4.22, "HISS": 4.34, "r²SCAN": 3.04}, "doubts_on_the_cross_section": "A point charge overstates the repulsion of so heavy or weakly screened a carrier.", "direct_multiphonon_cross_section_at_300_K_cm²": {"HSE06": 3.2e-19, "DD-r²SCAN": 1e-19, "HISS": 2.5e-19, "r²SCAN": 3.1e-22}, "its_range_among_the_hybrids_in_decades": 0.5, "in_HSE06": {"coupling_eV_per_u½Å": 0.025, "coupling_taken_at": "Si_N(+3)", "Sommerfeld_factor_at_300_K": 4.3e-06, "coefficient_at_300_K_cm³_per_s": 3e-12, "cross_section_cm²": {"150 K": 8e-21, "450 K": 1.7e-18}, "its_activation_energy_near_300_K_eV": 0.12}}, "agreement_between_methods": {"the_level_lies": {"in the gap's lower half": "HSE06, DD-r²SCAN, HISS and r²SCAN"}, "the_lower_barrier_on_the_curves_is": {"the hole's": "HSE06, DD-r²SCAN, HISS and r²SCAN"}, "the_electron's_capture_is": {"inverted": "HSE06, DD-r²SCAN, HISS and r²SCAN"}, "the_hole's_capture_is": {"not inverted": "HSE06 and r²SCAN", "inverted": "DD-r²SCAN and HISS"}, "range_of_λ_among_the_hybrids_as_percent_of_its_mean": 11}, "atoms_in_HSE06": {"orbital_that_takes_the_carrier": "By Löwdin's projections at x = 0.5 and one k-point, which can make like atoms differ, it has 40% on Si1 (mostly p) and 22% on N1 (mostly p), and 2% on the half of the atoms that is furthest from the defect.", "bonds_and_near_distances_that_change_most_Å_from_+3_to_+2": ["Al5–N1 3.130 → 1.907", "N1–Si1 1.821 → 2.939", "Al5–N5 2.157 → 2.935", "Al5–Al6 2.627 → 2.979", "Al5–Al7 2.628 → 2.979", "Al5–Al1 2.894 → 2.606"], "columns": "atom | place at x = 0, in Å from the defect's middle | move to x = 1, in Å | moments at x = 0 and 1, in μB | Bader charges likewise", "nearest_atoms": ["Al1 | 0.16 -0.09 -1.14 | -0.07 0.04 0.20 | 0.04 0.11 | 2.47 2.46", "Si1 | -0.26 0.15 1.24 | 0.35 -0.21 0.24 | 0.82 1.25 | -0.13 -1.03", "N1 | -1.22 0.71 -0.20 | -0.29 0.17 -0.60 | 0.05 0.10 | -2.45 -2.43", "N2 | 0.11 -1.91 -0.83 | -0.01 0.00 0.04 | 0.05 0.10 | -2.44 -2.43", "N3 | 1.71 0.86 -0.83 | -0.01 0.01 0.04 | 0.05 0.10 | -2.44 -2.43", "N4 | 0.13 -0.07 -3.08 | -0.04 0.02 0.03 | 0.00 0.00 | -2.53 -2.52", "Al2 | -1.88 1.09 2.65 | 0.11 -0.06 -0.13 | 0.16 0.18 | 2.41 2.41", "Al3 | 1.80 0.97 2.42 | 0.14 0.05 0.10 | 0.13 0.18 | 2.41 2.41", "Al4 | 0.07 -2.05 2.42 | 0.03 -0.15 0.10 | 0.13 0.17 | 2.41 2.41", "Al5 | -1.49 0.87 -3.32 | -0.08 0.04 0.61 | 0.00 0.01 | 2.47 2.48", "N5 | -1.44 0.84 -5.47 | -0.01 0.00 -0.17 | 0.00 0.00 | -2.51 -2.48", "Al6 | -3.10 -0.11 -5.14 | 0.07 0.04 0.03 | 0.00 0.00 | 2.48 2.49", "Al7 | -1.46 2.75 -5.15 | 0.00 -0.09 0.04 | 0.00 0.00 | 2.48 2.49"]}, "curves_in_HSE06": {"columns": "x | Q in u½Å | the cell's energy in eV above its own minimum, of Si_N(+3) | of Si_N(+2). Brackets mark a point that the curve leaves out, as one charge's electrons are changing their state there or before it, and a dash one that wasn't obtained.", "points": ["-0.35 | -2.01 | 2.674 | 5.515", "-0.28 | -1.61 | 1.454 | 4.189", "-0.20 | -1.16 | 0.619 | 3.209", "-0.16 | -0.93 | 0.357 | 2.862", "0.00 | 0.00 | 0.000 | 2.087", "0.17 | 0.95 | 0.177 | 1.703", "0.33 | 1.89 | 0.500 | 1.368", "0.50 | 2.84 | 0.797 | 0.990", "0.67 | 3.78 | 1.008 | 0.577", "0.83 | 4.73 | 1.145 | 0.194", "1.00 | 5.67 | 1.327 | 0.000", "1.15 | 6.55 | (1.805) | 0.315", "1.21 | 6.84 | (2.139) | 0.626", "1.29 | 7.29 | – | 1.455", "1.36 | 7.69 | – | 2.674"]}, "host_crystal": {"primitive_cell_Å": ["3.1071 0.0000 0.0000", "-1.5536 2.6908 0.0000", "0.0000 0.0000 4.9789"], "supercell_matrix": [[-4, 0, 0], [1, -2, 2], [2, 5, 0]], "nearest_image_Å": 12.4, "means_over_directions_in_r²SCAN": {"optical_permittivity": 4.24, "static_permittivity": 8.23, "mean_longitudinal_optical_phonon_meV": 113}, "masses_of_one_band_and_valley_in_HSE06": {"electron": {"density_of_states": 0.3, "harmonic_mean": 0.3}, "hole": {"density_of_states": 1.6, "harmonic_mean": 0.64}}}, "notes_on_the_results": {"notes_with_values_in_HSE06_unless_they_name_another_method": ["Si_N(+3) is never the lowest charge (a negative U), by at least 0.10 eV: +5 and +2 are equal at 1.52 eV from the valence band's edge.", "In the search for starts Si_N(+2) had another spin within 0.1 eV, so its spin is undecided.", "At the other charge's structure Si_N(+2) has a lower electronic state than the one whose values are given: by 1.44 eV in HSE06 (net spin 1 μB), 1.54 eV in HISS (net spin 1 μB) and 1.32 eV in r²SCAN (net spin 1 μB).", "In HSE06, DD-r²SCAN, HISS and r²SCAN the bound on the electron's barrier holds only on this straight line. Two parabolas with the mean relaxation energy would cross at under half that height, so a bent path may be far lower.", "In HSE06, DD-r²SCAN, HISS and r²SCAN an atom moves by over 0.6 Å, so one straight vibration describes the change only roughly."]}, "run_times": ["HSE06 relaxation and search for lower electronic states in our DFT code, 3 runs (160 atoms): 18 to 19 s each on one H100.", "HSE06 in our DFT code: both charges' relaxations, the points of both curves, and the searches for lower electronic states (160 atoms): 171 s on one H100.", "HSE06 relaxation of the perfect supercell, and band edges in the primitive cell, in our DFT code (160 atoms): 16 s on one H200.", "HSE06 electron–phonon couplings with the band edges in our DFT code (160 atoms): 95 s on one H100.", "DD-r²SCAN in our DFT code: both charges' relaxations, the points of both curves, and the searches for lower electronic states (160 atoms): 190 s on one H100.", "DD-r²SCAN relaxation of the perfect supercell, and band edges in the primitive cell, in our DFT code (160 atoms): 17 s on one H200.", "HISS in our DFT code: both charges' relaxations, the points of both curves, and the searches for lower electronic states (160 atoms): 185 s on one H100.", "HISS relaxation of the perfect supercell, and band edges in the primitive cell, in our DFT code (160 atoms): 34 s on one H200.", "r²SCAN in our DFT code: both charges' relaxations, the points of both curves, and the searches for lower electronic states (160 atoms): 670 s on 32 vCPUs (AMD EPYC 9755).", "r²SCAN relaxation of the perfect supercell, and band edges in the primitive cell, in our DFT code (160 atoms): 12 s on one H200."]}